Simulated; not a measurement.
{"formula": "RuSi", "space_group": "Pm-3m", "property": "dilute substitutional solute", "of": {"solute": "Al"}, "method": {"name": "r²SCAN supercell, relaxed in a fixed cell and corrected for its strain", "program": "dft", "known_error": "In pure non-magnetic metals, plain r²SCAN missed 22 measured heats of solution by 0.13 eV on average and up to 0.5, 32 changes of volume by 0.6 Å³ and up to 3.8, with transition metals' the worst, and 18 bindings with a vacancy by 0.07 eV and up to 0.2, and all three heats at saturation were 0.3 to 0.7 eV too high; no compound was checked."}, "notes": ["One atom of Al took the place of one of Si or Ru in a supercell of 64 atoms that repeats every 10.1 Å, and the atoms were relaxed in the fixed cell. Each of two unlike sites was calculated.", "The remaining notes are on the crystal's structure and ground state.", "A real form can lie above another if it is made at high pressure or temperature. DFT can also misrank two forms, as r²SCAN puts rutile above anatase, and hcp Co above bcc."], "caution": "Some of these results are doubtful; see the notes after them.", "values": {"replaces": "Si", "heat_of_solution_from_its_element_eV": -2.19, "chemical_potential_of_the_replaced_atom_for_that_heat_from_its_element_eV": -1.3, "heat_of_solution_at_saturation_eV": -0.16, "change_of_volume_Å3_per_solute_atom": 0.4, "strongest_binding_with_a_neighbouring_vacancy_that_is_not_rare_at_that_chemical_potential_eV": null}, "structure": {"cell": {"a": 2.913}, "sites": [["Ru", "1a", 0, 0, 0], ["Si", "1b", 0.5, 0.5, 0.5]], "relaxed_in": "r²SCAN", "starting_structure": "a calculated one from the Materials Project"}, "ground_state": {"method": "r²SCAN", "program": "dft", "energy_above_hull_meV_per_atom": 10, "magnetic_order": "none"}, "notes_on_the_results": {"notes": ["With a lone vacancy of Si, a check fails. It seems to shift the Fermi level of so small a supercell, which can make its energy far too high. So any figure below for the binding energy is only as calculated, and doesn't count as a value.", "Its heat of solution on Si is −2.19 eV, counted from fcc Al (space group Fm-3m), so dissolving it gives off heat. That is for the growth of the host that favours the solute most, with a chemical potential, counted from the element at 0 K, of −1.30 eV for Si, in equilibrium with elemental Ru. The heat would be 2.40 eV on Ru, in the growth that favours each. So those differences needn't be site preferences. The Al prefers the site of Si to that of Ru by 5.37 eV where the host is grown poorest in Si, and the site of Si to that of Ru by 3.81 eV where it is poorest in Ru. At saturation the heat on Si is −0.16 eV, with chemical potentials, counted from the elements at 0 K, of −1.24 eV for Al and −0.52 eV for Si, in equilibrium with solid Ru₆AlSi₅ (structure by analogy). That heat depends on how stable solid Ru₆AlSi₅ really is, for which only a predicted structure was used. With little or no cost even then, it may dissolve far beyond the dilute limit, or form a compound that isn't listed.", "With the Al on Si, relaxing moves the nearest atoms: 8 Ru by 0.04 Å outwards; 6 Si by 0.03 Å inwards. The Al stays on the site, and as nearest neighbours has 8 Ru at 2.56 Å and 6 Si at 2.89 Å. By the cell's stress and the host's bulk modulus, each atom of Al would swell the crystal by 0.4 Å³, or 4% of a mean atom's volume. This state has no moments, and no run started with one on the solute.", "On Ru the Al would change the volume by +3.4 Å³, and has 8 Si at 2.58 Å and 6 Ru at 2.87 Å.", "Its binding energy with a vacancy of Si at 2.91 Å is −0.44 eV, so they repel. There the Al, which is on Si, moves 0.07 Å towards the empty site. With other neighbours it is −0.01 eV for Ru at 2.52 Å. Each is counted from the solute and the vacancy in cells of their own, with every cell corrected for its strain. A lone vacancy takes −0.85 eV on Si and 2.07 eV on Ru, in the growth for which the heat of solution is given. A kind that takes over 0.3 eV more than the cheapest is rare, and its binding doesn't count.", "No site between the atoms was calculated. Each cell was relaxed again after the Al, or a lone vacancy's neighbour, had been pushed 0.3 Å off its place, so that no symmetry could hold it. That gained no more than 0.02 eV. A lower form may still have been missed. Zero-point motion and the entropy of vibrations are left out.", "The remaining notes are on the crystal's structure and ground state.", "The crystal lies 10 meV per atom above another structure of this formula, one from the Materials Project in space group P2_13."]}, "run_times": {"this_property": ["Choice of a supercell: 3 s on 16 vCPUs (AMD EPYC).", "r²SCAN single point, 3 runs (2 atoms, 6,912 k-points): 5 to 6 s each on 4 vCPUs (AMD EPYC), summing to 16 s.", "r²SCAN single point, 12 runs: from 24 s (64 atoms, 3×3×3 k-mesh, spin-polarised) to 2.2 min (63 atoms, 6×6×6 k-mesh) on 16 vCPUs (AMD EPYC), summing to 10 min.", "r²SCAN relaxation in a fixed cell, 18 runs (3×3×3 k-mesh): from 13 s (64 atoms, 3 steps) to 1.9 min (63 atoms, 5 steps) on 16 vCPUs (AMD EPYC), summing to 15 min.", "Together these used 6.9 vCPU-hours.", "Its runs, timed or not, include those on the perfect crystal, but not any shared ones behind its elements' energies and its competing phases."]}}